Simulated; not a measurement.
{"formula": "CaLaIrCu", "space_group": "Amm2", "property": "plasma frequency and Fermi velocity", "method": {"name": "r²SCAN", "program": "The DFT code and BoltzTraP2 26.3.1", "known_error": "In our tests on 28 metals, its plasma frequencies missed the measured ones by 13% in the median and were mostly too high, most of all in the magnets Fe and FeSn, at 1.7 and 2.6 times the measured."}, "notes": ["BoltzTraP2 interpolated the bands from 369 irreducible k-points. The sums over the Fermi surface are at 300 K, without spin–orbit coupling. The plasma frequency is Drude's, unscreened. All electrons are taken to have one mean free path λ, which isn't calculated. Correlations that make electrons heavier are left out."], "values": {"plasma_frequency_eV": 3.71, "rms_fermi_velocity_1e5_m_per_s": 4.88, "resistivity_times_mean_free_path_1e-16_ohm_m2": 18.1, "lowest_plasma_frequency_eV": 3.53, "highest_plasma_frequency_eV": 4.02, "resistivity_times_mean_free_path_along_best_axis_1e-16_ohm_m2": 16.4, "resistivity_times_mean_free_path_along_worst_axis_1e-16_ohm_m2": 19.1}, "structure": {"cell": {"a": 4.123, "b": 4.085, "c": 11.168}, "sites": [["Ca", "2a", 0, 0, 0], ["La", "2b", 0.5, 0, 0.2795], ["Ir", "2a", 0, 0, 0.7135], ["Cu", "2b", 0.5, 0, 0.574]], "relaxed_in": "r²SCAN", "starting_structure": "a calculated one from the Open Quantum Materials Database"}, "ground_state": {"method": "r²SCAN", "program": "dft", "energy_above_hull_meV_per_atom": 4, "magnetic_order": "none"}, "notes_on_the_results": {"notes": ["The plasma frequency is 4.02 eV along a, 3.54 along b and 3.53 along c, with a root mean square of 3.71. On their own k-mesh, these sums have 0.52 states per eV and atom at the Fermi level.", "The resistivity times λ is 16.4 × 10⁻¹⁶ Ω m² along a, 19.1 along b and 19.1 along c, with a harmonic mean of 18.1."]}, "run_times": {"this_property": ["r²SCAN single point with band energies, 3 runs (4 atoms, 480 k-points): from 19 s (bands at 156 k-points) to 24 s (bands at 320 k-points) on 4 vCPUs (AMD EPYC), summing to 65 s.", "BoltzTraP2, band interpolation and Boltzmann transport, 2 runs (4 atoms, 2 bands): 4 s (156 irreducible k-points) and 4 s (369 irreducible k-points) on 4 vCPUs (Intel Xeon).", "Together these used 4.9 vCPU-minutes."]}}